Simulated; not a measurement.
{"formula": "Sc2(SeO3)3", "space_group": "P6_3/m", "property": "relaxed structure and formation energy", "method": {"name": "r²SCAN", "program": "dft", "known_error": "On oxides and halides in our tests, it missed measured formation enthalpies by 0.07 eV per atom and volumes by 1% on average. Its competing phases and elements may have used any of our builds. Put on one zero, their energies agreed within 0.13 meV per atom in nine of ten, but about one magnetic run in fifty ended in another state."}, "notes": ["A learned potential took the relaxation's first steps, and DFT finished it. No distortion of lower symmetry was looked for, except any that an order of spins or orbitals brings, so the crystal may be unstable against one.", "The hull is built from a list of measured and predicted phases of these elements, in the same method. Most of those were relaxed by a learned potential and then loosely by DFT, which in a few left the potential's cell as it was.", "In our tests the cohesive energies of 22 transition metals missed by 0.4 eV per atom on average, and a compound carries its elements' errors in proportion.", "A label such as O1 counts that element's sites, in the structure's order.", "The formation energy is relative to hcp Sc (ferromagnetic in r²SCAN, unlike the real metal; the moments lower that metal by about 40 meV per Sc atom), trigonal Se and O₂ molecules.", "Our list of phases has no other structure of this formula, so none was compared.", "The gap in r²SCAN is typically 20 to 30% too narrow, by our tests."], "values": {"formation_energy_eV_per_atom": -1.938, "energy_above_hull_meV_per_atom": 0, "cohesive_energy_eV_per_atom": 4.88, "band_gap_eV": 4.48, "gap_is_direct": false, "least_direct_gap_eV": 4.62, "density_g_per_cm3": 3.51, "volume_Å3_per_atom": 15.9, "magnetic_order": "none", "dimensions_of_bonding": 3, "is_polar": false, "nearest_neighbours_Å": {"Se–O": 1.68, "Sc–O": 2.02}, "neighbours": {"Sc": "6 O (3 at 2.02 and 3 at 2.19 Å) [ScO₆ octahedron, angles 74 to 100°]", "Se": "3 O (2 at 1.68 and 1 at 1.73 Å) [SeO₃ trigonal pyramid]", "O1": "1 Se at 1.73 Å and 2 Sc at 2.19 Å", "O2": "1 Se at 1.68 Å and 1 Sc at 2.02 Å (Se–O–Sc 149°)"}, "shortest_distances_of_other_pairs_Å": {"Sc–Sc": 3.15}, "lowest_mixture_of_other_formulas": [{"formula": "Sc2Se5O13", "space_group": "P-1", "share_of_atoms": 0.714, "formation_energy_eV_per_atom": -1.568, "structure_is_by_analogy": true}, {"formula": "Sc2O2(SeO3)", "space_group": "P2_1/c", "share_of_atoms": 0.286, "formation_energy_eV_per_atom": -2.751, "structure_is_from": "OQMD"}], "energy_above_that_mixture_meV_per_atom": -32}, "measured": ["Measured at an unlisted temperature: a = 8.143 Å and c = 7.646 Å (Wontcheu and Schleid, Zeitschrift für anorganische und allgemeine Chemie 629, 1463, 2003; COD 1532788). The relaxed volume is 1.4% larger. In the measured cell, the relaxed fractional coordinates put every atom within 0.04 Å of its measured place.", "Measured on Sc2(SeO3)3 (amorphous): formation enthalpy -660.91 kcal/mol (298 K, solution calorimetry).", "Measured on Sc2(SeO3)3 (amorphous): formation enthalpy -660.91 kcal/mol, or -2.0471 eV/atom (298 K, solution calorimetry).", "Measured: volume 15.68 Å³/atom (diffraction)."], "structure": {"cell": {"a": 8.187, "c": 7.671}, "sites": [["Sc", "4f", "1/3", "2/3", 0.0449], ["Se", "6h", 0.3018, 0.0319, 0.25], ["O", "6h", 0.1275, 0.509, 0.25], ["O", "12i", 0.1678, 0.7489, 0.5783]], "relaxed_in": "r²SCAN", "before_relaxation": {"source": "a measured one from the Crystallography Open Database", "space_group": "P6_3/m", "cell": {"a": 8.143, "c": 7.646}, "sites": [["Sc", "4f", "1/3", "2/3", 0.044], ["Se", "6h", 0.3002, 0.0322, 0.25], ["O", "6h", 0.1272, 0.504, 0.25], ["O", "12i", 0.1664, 0.7479, 0.5796]]}}, "notes_on_the_results": {"notes": ["Through its 6 O, Sc shares a face with 1 Sc, and corners with 6 Se. Through its 3 O, Se shares corners with 4 Sc.", "The relaxed crystal is itself among the listed phases, one from the Materials Project, and the Materials Project or the COD lists a sample in its space group.", "No moments survive from a start with parallel spins.", "The band gap is indirect, from H to Γ. The least direct gap lies at Γ."]}, "run_times": {"relaxation_and_ground_state": ["r²SCAN single point (28 atoms, 3×3×3 k-mesh, spin-polarised): 20 s on 4 vCPUs (AMD EPYC).", "r²SCAN single point (28 atoms, 5×5×5 k-mesh): 7 s on 16 vCPUs (AMD EPYC).", "r²SCAN relaxation (28 atoms, 3×3×3 k-mesh, 7 steps): 10 s on 16 vCPUs (AMD EPYC).", "r²SCAN single point with band energies, 3 runs (28 atoms, 3×3×3 k-mesh): from 8 s (bands at 21 k-points) to 19 s (bands at 49 k-points) on 16 vCPUs, summing to 38 s.", "Together these used 16 vCPU-minutes."]}}